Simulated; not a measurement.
{"formula": "K3NaNp2O6", "space_group": "C2/c", "property": "magnetic ground state among collinear orders", "method": {"name": "r²SCAN+U (U = 1 eV on Np)", "program": "dft", "known_error": "Our tests don't give its error for the magnetic order of a compound of Np or Pu, and it can choose the wrong order, or give one to a crystal that really has none."}, "notes": ["The moments are spins alone, and a site's is that within a sphere whose radius is about 0.4 of its atom's shortest bond.", "A label such as Np1 counts that element's sites, in the structure's order.", "The values with spin–orbit coupling rest on a further run, with no atom moved and the spins started along c. All the others leave it out. A small change in an actinide's spin doesn't show that the coupling matters little.", "The moments on neptunium are the spins alone, without the orbital moment, which opposes the spin and is usually as large or larger. The real moments on neptunium, and their order, may be quite different, or they may vanish.", "With spin–orbit coupling a gap in r²SCAN+U is usually too narrow, so it needn't be nearer the real one than the gap without."], "caution": "Some of these results are doubtful; see the notes after them.", "structure": {"cell": {"a": 6.106, "b": 10.577, "c": 12.54, "beta": 99.3}, "sites": [["K", "4c", 0.25, 0.25, 0], ["K", "8f", 0.2327, 0.0777, 0.4998], ["Na", "4e", 0, 0.9161, 0.25], ["Np", "4e", 0, 0.2503, 0.25], ["Np", "4e", 0, 0.5831, 0.25], ["O", "8f", 0.0976, 0.4164, 0.1529], ["O", "8f", 0.1518, 0.1001, 0.1544], ["O", "8f", 0.1522, 0.2681, 0.6534]], "relaxed_in": "r²SCAN+U (U = 1 eV on Np)", "starting_structure": "a guess, made by putting other elements into another crystal's structure, and relaxing or resizing it with learned potentials"}, "values": {"magnetic_order": "ferromagnetic", "kind_of_order_is_decided_in_this_method": false, "net_moment_μB_per_formula_unit": 6.0, "magnetisation_T": 0.35, "site_moments_μB": {"Np1": 2.64, "Np2": 2.64}, "with_spin_orbit": {"sizes_of_spin_moments_μB": {"Np": 2.5}, "net_spin_moment_μB_per_formula_unit": 5.72}, "without_it_on_the_same_k_points": {"sizes_of_spin_moments_μB": {"Np": 2.64}, "net_spin_moment_μB_per_formula_unit": 6.0}, "list_of_orders": [{"order": "parallel spins", "energy_meV_per_magnetic_atom": 0}, {"order": "spins opposed in none of the Np1–Np2 pairs at 3.53 Å and half of the Np2–Np2 pairs at 6.51 Å", "energy_meV_per_magnetic_atom": 0.0}, {"order": "spins opposed in none of the Np1–Np2 pairs at 3.53 Å and all of the Np2–Np2 pairs at 6.51 Å", "energy_meV_per_magnetic_atom": 0.0}, {"order": "spins opposed in all of the Np1–Np2 pairs at 3.53 Å and all of the Np2–Np2 pairs at 6.51 Å", "energy_meV_per_magnetic_atom": 3.3}]}, "ground_state": {"method": "r²SCAN+U", "program": "dft", "energy_above_hull_meV_per_atom": 0}, "notes_on_the_results": {"notes": ["By their coarse meshes of k-points, the list's energies can be several meV off.", "The magnetic order is undecided, since the lowest states are too close to rank with confidence. One of them has opposed spins and no net moment, and the values are for another.", "This is the lowest state found from 24 collinear starts. The list's distances and energies, per Np, are from rougher runs with fewer k-points, on the structure relaxed from parallel spins. In the rougher runs, an opposed order at +2.5 meV per Np has a gap in r²SCAN+U that is 0.19 eV wider than parallel spins'. The list leaves out further states, from +1.5 up.", "The electrons with a U may settle in several states, and this is the lowest that a search found in this cell. A run that starts from free atoms' orbitals, with high parallel spins, ends instead in another insulating state. That lies 27 meV per atom above the lowest state that a search of the orbitals finds, with both on a starting guess that a learned potential had relaxed and DFT hadn't."]}}